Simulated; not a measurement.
{"formula": "CaEu2IrO6", "space_group": "P2_1/c", "property": "plasma frequency and Fermi velocity", "method": {"name": "r²SCAN", "program": "The DFT code and BoltzTraP2 26.3.1", "known_error": "In our tests on 28 metals, its plasma frequencies missed the measured ones by 13% in the median and were mostly too high, most of all in the magnets Fe and FeSn, at 1.7 and 2.6 times the measured."}, "notes": ["BoltzTraP2 interpolated the bands from 1598 irreducible k-points. The sums over the Fermi surface are at 300 K, without spin–orbit coupling. The plasma frequency is Drude's, unscreened. All electrons are taken to have one mean free path λ, which isn't calculated. Correlations that make electrons heavier are left out.", "r²SCAN puts europium's filled 4f states too high, so the real crystal may be a semiconductor, with no Fermi surface.", "These are the figures of the magnetic order that is given, and can change much with that order.", "The remaining notes are on the crystal's structure and ground state.", "r²SCAN can make the volume of a compound of divalent Eu 5% too small. It also binds trivalent Eu too weakly, by about 0.6 eV for each Eu atom beyond its usual error, in our test against measurement.", "The magnetic orders were compared without spin–orbit coupling, which is strong on Ir, and can change which is lowest.", "r²SCAN can give a metal moments that are too large, or that the real one lacks, and can choose the wrong order."], "caution": "The crystal's structure or ground state is in some doubt; see the notes after the results.", "values": {"plasma_frequency_eV": 0.77, "rms_fermi_velocity_1e5_m_per_s": 0.65, "resistivity_times_mean_free_path_1e-16_ohm_m2": 61.7, "lowest_plasma_frequency_eV": 0.54, "highest_plasma_frequency_eV": 1.06, "resistivity_times_mean_free_path_along_best_axis_1e-16_ohm_m2": 35.2, "resistivity_times_mean_free_path_along_worst_axis_1e-16_ohm_m2": 118, "spin_polarisation_of_current_percent": 100}, "structure": {"cell": {"a": 5.585, "b": 5.862, "c": 9.744, "beta": 124.24}, "sites": [["Ca", "2a", 0, 0, 0], ["Eu", "4e", 0.2712, 0.0644, 0.7513], ["Ir", "2d", 0.5, 0, 0.5], ["O", "4e", 0.1529, 0.0461, 0.2687], ["O", "4e", 0.2687, 0.681, 0.0556], ["O", "4e", 0.3929, 0.2164, 0.0654]], "relaxed_in": "r²SCAN", "starting_structure": "a guess, made by putting other elements into another crystal's structure, and relaxing or resizing it with learned potentials"}, "ground_state": {"method": "r²SCAN", "program": "dft", "energy_above_hull_meV_per_atom": 14, "magnetic_order": "ferrimagnetic"}, "notes_on_the_results": {"notes": ["The plasma frequency is 1.06 eV along b, 0.62 at 2° from c and 0.54 at 2° from the normal to the bc plane, with a root mean square of 0.77.", "The resistivity times λ is 35.2 × 10⁻¹⁶ Ω m² along b, 85.4 at 2° from c and 118 at 2° from the normal to the bc plane, with a harmonic mean of 61.7.", "The mean plasma frequency is 0.77 eV for the majority spin and 0.00 eV for the minority spin, which add in squares. In these sums the two spins have 0.72 and 0.00 states per eV and atom. With one relaxation time, the current's spin polarisation is 100%, in favour of the majority spin.", "The remaining notes are on the crystal's structure and ground state.", "Its Eu has a moment of about 6 μB, which marks it as trivalent, or nearly so. The real trivalent ion has no moment in its ground state, since its orbital moment, which is left out here, cancels its spin. r²SCAN also puts its one empty majority-spin 4f level at or just above the Fermi level, which closes any real gap or makes it far too narrow.", "r²SCAN puts europium's filled 4f states too high, which often closes a gap, and then makes its magnetic order unreliable. In that functional the crystal's electrons nearly fill whole bands, so the real one may well be a semiconductor."]}, "run_times": {"this_property": ["r²SCAN single point with band energies, 12 runs (20 atoms, 360 k-points, spin-polarised): from 59 s (bands at 319 k-points) to 2.9 min (bands at 320 k-points) on 16 vCPUs, summing to 26 min.", "BoltzTraP2, band interpolation and Boltzmann transport, 4 runs (20 atoms, 17 bands): from 4 s (88 irreducible k-points) to 12 s (1,598 irreducible k-points) on 4 vCPUs (AMD EPYC), summing to 24 s.", "Together these used 6.9 vCPU-hours."]}}